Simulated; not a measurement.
{"material": "ZrO2 with Y on 6.25% of the cation sites and compensating vacancies on 1.56% of the O sites, as a (111) film at -1% biaxial strain", "wanted": "its permittivity, stiffness and piezoelectric constants", "series": ["Fluorite oxides with 2 Y on cation sites and 1 anion vacancy, in a cell of 32 formula units, as a (111) film at -1% strain: the host changes", "ZrO2 with 2 X on cation sites and 1 anion vacancy, in a cell of 32 formula units, as a (111) film at -1% strain: the element X changes", "ZrO2 with 2 Y on cation sites and 1 anion vacancy, in a cell of 32 formula units, as a (111) film: the strain changes"], "method": "Plane-wave PAW DFT in our DFT code, at 0 K, in a neutral periodic cell of 32 formula units, Zr30Y2O63, with a smooth cutoff centred at 570 eV (510 in HSE06). Structures were searched with the learned potential PET-MAD, and relaxed on the forces of r²SCAN+rVV10. The cations are in one fixed quasi-random arrangement. Vacancies and guest anions are on the lowest sites that a search of each stress-free phase found. The search for the tetragonal phase leans against forms in which Hf and Zr lose their eighth bond, so such a form can lie lower. The film is a bulk cell with no surfaces, whose plane is held at this strain from the same composition's stress-free polar phase (positive is tensile). It can stretch and shear out of that plane. The other phases are clamped to that plane, each in the lowest of the orientations that fit it best. One that wasn't found may last in an orientation that fits less well. Values in r²SCAN, PBEsol and LDA are each relaxed again in that functional, on its own lattice. Gaps are between the last filled and the first empty level on four k-points that include Γ, after a search for lower electronic states, and HSE06's are on the r²SCAN+rVV10 structures. Optical permittivities and Born charges are by perturbation theory, on k-points that our DFT code refines. The ions' harmonic response, the stiffness and the Berry phases are by finite differences on the k-point (¼, ¼, ¼).", "definitions": "Permittivities are relative and at fixed strain, stiffnesses are at fixed field, and piezoelectric constants are the proper ones. All are those of one domain, with no part from moving walls, hopping defects or a change of phase. Axes 1, 2 and 3 are x, y and z, which lie along or near each cell's a, b and c. In the polar phase a is the long axis, and c points along the polarisation as counted from the fluorite structure. The tetragonal phase has a cell like the fluorite's, and its fourfold axis is that of its largest shift, which is usually a. d33f is along the normal of the film, with the plane across it clamped. A mean is a third of the trace. Stiffnesses are the slopes of the stress in the strained state, and C13 is that of σ3. The effective polar frequency is that at which one vibration with all the Born charges' strength would give the ions' part of the permittivity. The shifts are means along axis 3, for a field or a strain along it, and linearity is tested only there. Coordinations are Hoppe's effective ones.", "known_errors": ["Mean errors of r²SCAN+rVV10 against measurements at room temperature, with marks that were set beforehand: monoclinic and polar fluorites' static permittivity, 17% on 4 values (mark 25%); bulk yttria-stabilised zirconia's static permittivity, 21% on 4 values (mark 20%) and 44% on 1 change with doping, which misses; doped tetragonal and cubic films' static permittivity, 41% on 6 values (mark 25%), which misses; yttria-stabilised zirconia's optical permittivity, 9% on 1 value (mark 10%).", "For HfO2 and its alloys alone, the sizes were off by these amounts: static permittivity −31 to +145% (8 values).", "For ZrO2 and its alloys alone, the sizes were off by these amounts: static permittivity −11 to +27% (6 values); optical permittivity +9% (1 value).", "Laboratories differ by up to about half on these permittivities. Stiffnesses, piezoelectric constants, strained films and uncompensated vacancies weren't checked against measurements.", "Against denser k-meshes, in one or two doped cells, the semilocal permittivities, stiffnesses and e33 moved by 0.2% at most, and the shears' e by under 2%, but the one k-point splits tetragonal HfO2's two equal principal values by up to 6%.", "In 16 polar cells VASP, along our DFT code's patterns of shifts, differed on average by 2.9% in the ions' part of ε33, 3.7% in e33 and 0.6% in C33.", "In 3 doped hafnias, the standard deviation between two or three quasi-random arrangements was 0 to 2% in the monoclinic phase's mean static permittivity, 1 to 5% in the polar one's, 18 to 39% in the tetragonal one's and 7 to 43% in e33.", "In 5 doped zirconias, the standard deviation between two or three quasi-random arrangements was 0 to 1% in the monoclinic phase's mean static permittivity, 1 to 10% in the polar one's, 2 to 7% in the tetragonal one's and 3 to 32% in e33."], "phases": {"polar orthorhombic (Pca2₁)": {"mean_static_permittivity": {"r²SCAN+rVV10": 24.5, "r²SCAN": 25.2, "PBEsol": 25.8, "LDA": 24.4}, "static_permittivity_normal_to_the_film": {"r²SCAN+rVV10": 24.7, "r²SCAN": 25.5, "PBEsol": 26.0, "LDA": 24.5}, "static_permittivity_11_22_33": {"r²SCAN+rVV10": [20.6, 25.4, 27.6], "r²SCAN": [21.1, 26.4, 28.2], "PBEsol": [21.8, 27.3, 28.3], "LDA": [20.5, 25.5, 27.3]}, "mean_optical_permittivity": {"r²SCAN+rVV10": 4.97, "r²SCAN": 4.95, "PBEsol": 5.42, "LDA": 5.4}, "e33_C_per_m2": {"r²SCAN+rVV10": -1.67, "r²SCAN": -1.4, "PBEsol": -1.54, "LDA": -1.85}, "e31_C_per_m2": {"r²SCAN+rVV10": -1.0, "r²SCAN": -1.18, "PBEsol": -0.89, "LDA": -0.53}, "e32_C_per_m2": {"r²SCAN+rVV10": -1.81, "r²SCAN": -1.73, "PBEsol": -1.67, "LDA": -1.69}, "e15_C_per_m2": {"r²SCAN+rVV10": -0.12, "r²SCAN": -0.16, "PBEsol": -0.13, "LDA": -0.04}, "e24_C_per_m2": {"r²SCAN+rVV10": 0.73, "r²SCAN": 0.74, "PBEsol": 0.78, "LDA": 0.8}, "d33f_pm_per_V": {"r²SCAN+rVV10": -2.76, "r²SCAN": -2.83, "PBEsol": -2.54, "LDA": -2.25}, "C11_C22_C33_GPa": {"r²SCAN+rVV10": [380, 381, 373], "r²SCAN": [363, 382, 379], "PBEsol": [368, 370, 364], "LDA": [398, 388, 374]}, "C23_C13_C12_GPa": {"r²SCAN+rVV10": [130, 125, 160], "r²SCAN": [131, 118, 150], "PBEsol": [130, 125, 158], "LDA": [137, 143, 177]}, "C44_C55_C66_GPa": {"r²SCAN+rVV10": [83, 82, 116], "r²SCAN": [81, 77, 112], "PBEsol": [77, 77, 111], "LDA": [81, 84, 119]}, "gap_eV": {"r²SCAN+rVV10": 3.71, "r²SCAN": 3.79, "PBEsol": 3.32, "LDA": 3.28, "HSE06": 4.81}, "lattice_constants_A": {"r²SCAN+rVV10": [5.253, 5.06, 5.103], "r²SCAN": [5.267, 5.071, 5.118], "PBEsol": [5.238, 5.049, 5.092], "LDA": [5.194, 5.015, 5.053]}, "what_explains_them_in_r²SCAN+rVV10": {"angles_deg": [89.1, 89.3, 89.3], "volume_per_cation_site_A3": 33.9, "density_g_per_cm3": 6.004, "by_element": {"Y": {"coordination": 6.4, "bond_A": 2.253, "bader_charge_e": 2.24, "mean_born_charge_e": 3.99, "shift_against_O_pm_per_MV_per_cm": 1.2, "shift_against_O_pm_per_percent_of_strain": -1.9}, "Zr": {"coordination": 6.7, "bond_A": 2.138, "bader_charge_e": 2.68, "mean_born_charge_e": 5.34, "shift_against_O_pm_per_MV_per_cm": 0.95, "shift_against_O_pm_per_percent_of_strain": -1.19}, "O": {"coordination": 3.4, "bond_A": 2.141, "bader_charge_e": -1.35, "mean_born_charge_e": -2.67}}, "mean_stress_in_the_plane_GPa": -3.5, "anions'_mean_polar_shift_A": 0.275, "vacancies'_and_guest_anions'_sites": [{"what": "anion vacancy", "bonded_sites": ["Y", "Zr", "Zr"], "nearest_dopant_A": 2.0}], "effective_polar_frequency_per_cm": 305, "ions'_part_of_the_permittivity_33": {"linear": 22.7, "between fields of ±1 MV/cm": 22.7}, "with_the_ions_clamped": {"e33_C_per_m2": 0.62, "C33_GPa": 426}, "ions'_part_of_e33_C_per_m2": {"linear": -2.28, "between strains of ±0.5%": -2.29}}}, "tetragonal (P4₂/nmc)": {"orientation": "It has its fourfold axis at about 55° to the film's normal.", "mean_static_permittivity": {"r²SCAN+rVV10": 41.9, "r²SCAN": 50.1, "PBEsol": 44.4, "LDA": 35.6}, "static_permittivity_normal_to_the_film": {"r²SCAN+rVV10": 49.6, "r²SCAN": 63.8, "PBEsol": 52.0, "LDA": 38.0}, "static_permittivity's_principal_values": {"r²SCAN+rVV10": [20.8, 41.1, 63.7], "r²SCAN": [20.6, 45.7, 84.1], "PBEsol": [22.5, 43.8, 66.9], "LDA": [23.3, 36.6, 46.8]}, "mean_optical_permittivity": {"r²SCAN+rVV10": 5.04, "r²SCAN": 5.01, "PBEsol": 5.5, "LDA": 5.51}, "gap_eV": {"r²SCAN+rVV10": 4.53, "r²SCAN": 4.56, "PBEsol": 3.96, "LDA": 3.91, "HSE06": 5.66}, "lattice_constants_A": {"r²SCAN+rVV10": [5.187, 5.081, 5.092], "r²SCAN": [5.211, 5.093, 5.103], "PBEsol": [5.166, 5.068, 5.079], "LDA": [5.106, 5.031, 5.043]}, "share_of_Hf_and_Zr_with_eight_bonds_of_those_that_vacancies_allow": {"r²SCAN+rVV10": 0.99, "r²SCAN": 0.99, "PBEsol": 0.99, "LDA": 0.99}, "what_explains_them_in_r²SCAN+rVV10": {"angles_deg": [89.0, 90.1, 89.9], "volume_per_cation_site_A3": 33.54, "density_g_per_cm3": 6.068, "by_element": {"Y": {"coordination": 7.7, "bond_A": 2.31, "bader_charge_e": 2.26, "mean_born_charge_e": 4.0, "shift_against_O_pm_per_MV_per_cm": 1.59}, "Zr": {"coordination": 6.8, "bond_A": 2.156, "bader_charge_e": 2.69, "mean_born_charge_e": 5.43, "shift_against_O_pm_per_MV_per_cm": 1.88}, "O": {"coordination": 3.5, "bond_A": 2.164, "bader_charge_e": -1.35, "mean_born_charge_e": -2.71}}, "mean_stress_in_the_plane_GPa": -1.6, "anions'_mean_tetragonal_shift_along_a_b_c_A": [0.22, 0.0, 0.05], "vacancies'_and_guest_anions'_sites": [{"what": "anion vacancy", "bonded_sites": ["Zr", "Zr", "Zr", "Zr"], "nearest_dopant_A": 4.0}], "effective_polar_frequency_per_cm": 224, "ions'_part_of_the_permittivity_33": {"linear": 47.4, "between fields of ±1 MV/cm": 47.6}}}, "monoclinic (P2₁/c)": {"not_found": "It relaxed to a structure nearer to the tetragonal phase. It ended 0.13 Å rms from the pure tetragonal phase, with 0 atoms over 0.7 Å from its sites, and 11% of the way to the polar phase."}}, "changes": {"from": "ZrO2 with Y on 6.25% of the cation sites and compensating vacancies on 1.56% of the O sites, as a (111) film at 0% biaxial strain", "the polar phase's static permittivity normal to the film": {"r²SCAN+rVV10": -0.4, "r²SCAN": -0.3, "PBEsol": -0.4, "LDA": -0.5, "methods_agree_on_the_sign": "yes"}, "the polar phase's e33, in C/m²": {"r²SCAN+rVV10": -0.23, "r²SCAN": -0.17, "PBEsol": -0.22, "LDA": -0.3, "methods_agree_on_the_sign": "yes"}, "the polar phase's d33 with its plane clamped, in pm/V": {"r²SCAN+rVV10": -0.93, "r²SCAN": -0.94, "PBEsol": -0.97, "LDA": -1.07, "methods_agree_on_the_sign": "yes"}, "the tetragonal phase's static permittivity normal to the film, with its fourfold axis at about 55° to the film's normal": {"r²SCAN+rVV10": 10.0, "r²SCAN": 20.6, "PBEsol": 10.8, "LDA": 3.5, "methods_agree_on_the_sign": "yes"}}, "r²SCAN+rVV10_structure_of_the_polar_phase": {"cell_A": [[10.505, 0.068, 0.086], [0.049, 10.119, 0.086], [0.049, 0.068, 10.207]], "fractional_positions": {"Y": "0.9888 0.9966 0.9962; 0.7643 0.4858 0.7412", "Zr": "0.9851 0.9914 0.5018; 0.0169 0.7561 0.7514; 0.0179 0.7583 0.2505; 0.9843 0.4918 0.9996; 0.9861 0.4917 0.4969; 0.0147 0.2579 0.7506; 0.0171 0.2599 0.2512; 0.7643 0.9864 0.7474; 0.7675 0.9938 0.2536; 0.7419 0.7680 0.0179; 0.7357 0.7597 0.4976; 0.7657 0.4906 0.2503; 0.7347 0.2584 0.0019; 0.7348 0.2551 0.4975; 0.4857 0.9931 0.9964; 0.4843 0.9950 0.4966; 0.4990 0.7634 0.7419; 0.5141 0.7585 0.2489; 0.4866 0.4907 0.0039; 0.4874 0.4883 0.5032; 0.5155 0.2557 0.7525; 0.5154 0.2585 0.2508; 0.2595 0.9922 0.7497; 0.2651 0.9911 0.2475; 0.2349 0.7570 0.9997; 0.2327 0.7578 0.4982; 0.2662 0.4873 0.7502; 0.2668 0.4906 0.2521; 0.2330 0.2616 0.0044; 0.2342 0.2573 0.4998", "O": "0.8603 0.8499 0.8740; 0.8830 0.8503 0.6250; 0.8692 0.8559 0.3772; 0.8794 0.8518 0.1324; 0.9265 0.5958 0.8242; 0.8231 0.5921 0.5557; 0.9360 0.5873 0.3124; 0.8129 0.5883 0.0648; 0.8723 0.3455 0.8775; 0.8852 0.3517 0.6205; 0.8664 0.3558 0.3742; 0.8840 0.3588 0.1262; 0.9292 0.0862 0.7996; 0.8117 0.0828 0.5641; 0.9335 0.0912 0.3217; 0.8123 0.0947 0.0786; 0.6170 0.8601 0.8727; 0.6292 0.8901 0.6239; 0.6151 0.8916 0.3742; 0.6329 0.9004 0.1260; 0.5828 0.6449 0.5949; 0.6840 0.6615 0.3193; 0.5723 0.6580 0.0692; 0.6144 0.3900 0.8766; 0.6291 0.3808 0.6199; 0.6174 0.3947 0.3733; 0.6339 0.3927 0.1262; 0.6774 0.1472 0.8288; 0.5657 0.1539 0.5724; 0.6803 0.1591 0.3225; 0.5618 0.1604 0.0703; 0.3626 0.8569 0.8717; 0.3796 0.8570 0.6189; 0.3655 0.8549 0.3712; 0.3880 0.8558 0.1201; 0.4462 0.5907 0.8250; 0.3264 0.5955 0.5769; 0.4351 0.5915 0.3253; 0.3207 0.5917 0.0747; 0.3674 0.3557 0.8753; 0.3838 0.3539 0.6254; 0.3690 0.3565 0.3771; 0.3825 0.3548 0.1268; 0.4327 0.0842 0.8155; 0.3154 0.0901 0.5702; 0.4328 0.0898 0.3188; 0.3181 0.0884 0.0668; 0.1199 0.8853 0.8682; 0.1331 0.8931 0.6218; 0.1162 0.8939 0.3740; 0.1403 0.8877 0.1272; 0.1867 0.6534 0.8214; 0.0706 0.6558 0.5722; 0.1836 0.6571 0.3239; 0.0650 0.6610 0.0679; 0.1177 0.3940 0.8748; 0.1359 0.3934 0.6255; 0.1186 0.3930 0.3746; 0.1351 0.4019 0.1262; 0.1790 0.1558 0.8273; 0.0667 0.1595 0.5683; 0.1859 0.1595 0.3210; 0.0716 0.1705 0.0782"}}, "run_times": ["one phase's search with PET-MAD, and its r²SCAN+rVV10 relaxations in our DFT code, 3 runs (95 atoms): 616 to 722 s each on 4 vCPUs (AMD EPYC).", "one phase's search with PET-MAD, and its r²SCAN+rVV10 relaxations in our DFT code, 3 runs (95 atoms): 904 to 1,061 s each on 8 vCPUs (AMD EPYC).", "one phase's r²SCAN+rVV10 relaxations in our DFT code as a clamped film, with starts and steps from PET-MAD, 3 runs (95 atoms): 184 to 454 s each on 8 vCPUs (AMD EPYC).", "r²SCAN+rVV10 relaxations and responses to fields and strains, for 2 phases, in our DFT code (95 atoms): 2,452 s on 16 vCPUs (AMD EPYC).", "the phases relaxed again in r²SCAN, in our DFT code, with steps from PET-MAD (95 atoms): 152 s on 8 vCPUs (AMD EPYC).", "r²SCAN relaxations and responses to fields and strains, for 2 phases, in our DFT code (95 atoms): 1,203 s on 16 vCPUs (AMD EPYC).", "the phases relaxed again in PBEsol, in our DFT code, with steps from PET-MAD (95 atoms): 141 s on 8 vCPUs (AMD EPYC).", "PBEsol relaxations and responses to fields and strains, for 2 phases, in our DFT code (95 atoms): 803 s on 16 vCPUs (AMD EPYC).", "the phases relaxed again in LDA, in our DFT code, with steps from PET-MAD (95 atoms): 112 s on 8 vCPUs (AMD EPYC).", "LDA relaxations and responses to fields and strains, for 2 phases, in our DFT code (95 atoms): 498 s on 16 vCPUs (AMD EPYC).", "HSE06 single points in our DFT code, with a search for lower electronic states (95 atoms): 21 s on one H200."]}